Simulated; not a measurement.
{"formula": "Na2MnCr2O6", "space_group": "C2/m", "property": "magnetic ground state among collinear orders", "method": {"name": "r²SCAN+U (U = 1.7 eV on Mn and 1 eV on Cr)", "program": "dft", "known_error": "On oxides and halides with a U in our tests, it told rightly whether a magnet has a net moment or is an antiferromagnet in 158 of 184, missed measured ordered moments by 0.3 μB on average, and gave an order to 10 of 11 that really have none. Its competing phases and elements may have used any of our builds. Put on one zero, their energies agreed within 0.13 meV per atom in nine of ten, but about one magnetic run in fifty ended in another state."}, "notes": ["The moments are spins alone, and a site's is that within a sphere whose radius is about 0.4 of its atom's shortest bond.", "In our tests on oxides, the gap in r²SCAN with a U missed measured ones by 0.5 eV on average, and was about as often too wide as too narrow."], "caution": "Some of these results are doubtful; see the notes after them.", "values": {"magnetic_order": "ferrimagnetic", "kind_of_order_is_decided_in_this_method": false, "net_moment_μB_per_formula_unit": 3.0, "magnetisation_T": 0.29, "site_moments_μB": {"Mn": 2.68, "Cr": [2.4, -2.4]}, "list_of_orders": [{"order": "the ground state's order (spins opposed in all of the Cr–Cr pairs at 2.90 Å, half of the Cr–Mn pairs at 2.93 Å, half at 5.66 Å and none of the Mn–Mn pairs at 5.66 Å)", "energy_meV_per_magnetic_atom": -10.1}, {"order": "spins opposed in all of the Cr–Cr pairs at 2.90 Å, half of the Cr–Mn pairs at 2.93 Å, half at 5.66 Å and all of the Mn–Mn pairs at 5.66 Å", "energy_meV_per_magnetic_atom": -10.1}, {"order": "spins opposed in all of the Cr–Cr pairs at 2.90 Å, 1/3 of the Cr–Mn pairs at 2.93 Å, half at 5.66 Å and all of the Mn–Mn pairs at 5.66 Å", "energy_meV_per_magnetic_atom": -7.5}, {"order": "parallel spins", "energy_meV_per_magnetic_atom": 0}, {"order": "Cr opposed to Mn (spins opposed in none of the Cr–Cr pairs at 2.90 Å, all of the Cr–Mn pairs at 2.93 Å, all at 5.66 Å and none of the Mn–Mn pairs at 5.66 Å)", "energy_meV_per_magnetic_atom": 24}]}, "structure": {"cell": {"a": 5.064, "b": 8.713, "c": 5.681, "beta": 107.28}, "sites": [["Na", "4g", 0, 0.1682, 0], ["Mn", "2c", 0, 0, 0.5], ["Cr", "4h", 0, 0.3351, 0.5], ["O", "4i", 0.2542, 0, 0.3103], ["O", "8j", 0.2225, 0.1631, 0.6884]], "relaxed_in": "r²SCAN+U (U = 1.7 eV on Mn and 1 eV on Cr)", "starting_structure": "a calculated one from the Alexandria database"}, "ground_state": {"method": "r²SCAN+U", "program": "dft", "energy_above_hull_meV_per_atom": 0}, "notes_on_the_results": {"notes": ["By their coarse meshes of k-points, the list's energies can be several meV off.", "The magnetic order is undecided, since the lowest states are too close to rank with confidence. One of them has opposed spins and no net moment, and the values are for another. Spins are opposed in all of the Cr–Cr pairs at 2.87 Å and in half of the Cr–Mn pairs at 2.91 Å.", "This is the lowest state found from 15 collinear starts. The list's distances and energies, per Mn or Cr atom, are from rougher runs with fewer k-points, on the structure relaxed from parallel spins. With the two compared states relaxed and with the full k-points, this state lies 14.6 meV per Mn or Cr atom below parallel spins. The gap depends on the order: in r²SCAN+U and on the same k-points, another state, with opposed spins and no net moment, has a gap that is 0.11 eV wider. The list leaves out further states, from −7.5 up.", "By our own fit to the orders' energies, the couplings compete. So a non-collinear order, which this search leaves out, is likely to be lower."]}}